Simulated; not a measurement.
{"formula": "MgMnGa2O6", "space_group": "R3", "property": "magnetocrystalline anisotropy and orbital moments", "method": {"name": "r²SCAN with spin–orbit coupling, in the projected form, by second variation", "program": "dft", "known_error": "On insulators with first-row d³ or high-spin d⁵ ions in our tests, it missed the measured anisotropy by up to 0.35 meV per magnetic atom. On eight of those in the DFT code, second variation missed by up to 0.13 meV, which was half of that crystal's measured value, and gave the wrong sign for one with a tiny anisotropy. r²SCAN has no unique form for spins that can tilt. On 60 random magnets with small cells, in the DFT code but with older PAW data and coarser k-meshes, the spin–orbit part in its multicollinear form, which we trust less, differed from the projected form's by a median of 21%, and had the other sign for 6. In the projected form, second variation came within 10% of self-consistent runs for 56 of the 58 of those that had both."}, "notes": ["These values belong to the calculated collinear order, which may well not be the real one, and another order would have others.", "Spin–orbit coupling is added to the collinear state by second variation. In r²SCAN the spin moments within atomic spheres are Mn ±2.54 μB. This calculation leaves out the U, so its moments and gap differ from the ground state's. Without spin–orbit coupling, and on a rough k-mesh, the gap is about 2.9 eV.", "The anisotropy is for 0 K, and includes the dipolar energy. We haven't tested the orbital moments against measurements.", "The remaining notes are on the crystal's structure and ground state.", "In our tests on oxides, the gap in r²SCAN with a U missed measured ones by 0.5 eV on average, and was about as often too wide as too narrow.", "r²SCAN+U can choose the wrong magnetic order, or give one to a crystal that really has none."], "caution": "Some of these results are doubtful; see the notes after them.", "values": {"anisotropy_constant_MJ_per_m3": 0.012, "anisotropy_energy_meV_per_magnetic_atom": 0.0071, "easy_axis": "[−0.64 0.26 1]", "hard_axis": "[1 0.50 0.07]", "direction_is_clear_of_the_known_error": false, "orbital_moments_μB": {"spins along [−0.64 0.26 1]": {"Mn": -0.014}, "spins along [0.05 1 −0.07]": {"Mn": -0.013}}}, "structure": {"cell": {"a": 4.978, "c": 13.484}, "sites": [["Mg", "3a", 0, 0, 0], ["Mn", "3a", 0, 0, 0.4882], ["Ga", "3a", 0, 0, 0.2841], ["Ga", "3a", 0, 0, 0.7919], ["O", "9b", 0.0125, 0.7137, 0.3967], ["O", "9b", 0.0241, 0.3459, 0.5581]], "relaxed_in": "r²SCAN+U (U = 1.7 eV on Mn)", "starting_structure": "a calculated one from the Alexandria database"}, "ground_state": {"method": "r²SCAN+U", "program": "dft", "energy_above_hull_meV_per_atom": 26, "magnetic_order": "antiferromagnetic"}, "notes_on_the_results": {"notes": ["In the calculated order, spins are opposed in 2/3 of the Mn–Mn pairs at 4.98 Å and in 1/3 at 5.33 Å. The real crystal's pattern can be another.", "The easiest direction comes out as [−0.64 0.26 1]. Spins along [0.05 1 −0.07] cost 0.0071 meV per magnetic atom more, and along [1 0.50 0.07], the hardest, 0.0342. The barrier between the first two is K = 0.0118 MJ/m³. K is less than semilocal functionals usually miss by in an insulator, so which direction is easier isn't settled. The order has less symmetry than the crystal, and this is for the domain whose spins are reversed by the shortest step along [110] and kept by that along b.", "In meV per magnetic atom, the energy along [0.05 1 −0.07] less that along [−0.64 0.26 1] is made of +0.0090 from spin–orbit coupling in second variation and −0.0019 from the dipolar fields between the atoms (without a sample's shape). Half the change in each element's spin–orbit energy is Mg +0.0000, Mn +0.0079, Ga +0.0002, O +0.0009. That splits what two elements cause together equally between them, and would add up to the first part if second order were exact.", "Orbital moments are means over a site's atoms, projected on orthogonalised (Löwdin) atomic orbitals, in second variation, and positive where parallel to the atom's spin.", "The dipolar part is summed over the spin density of the run without spin–orbit coupling. It leaves out each atom's field on itself, taking an atom to be all the points that lie nearest to it. With touching spheres as the atoms, it would be −0.0014 meV per magnetic atom, in place of −0.0019.", "In its projected form, r²SCAN sees the spin density only along the direction that is being tested, so a tilt of the spins away from that direction has no exchange field.", "The finest k-mesh has 480 points, with a smearing of 0.05 eV. The directions are compared by their free energies at that smearing. The PAW data and the cutoff, of 594 eV, are the defaults of the DFT code."]}, "run_times": {"this_property": ["r²SCAN single point (20 atoms, 60 k-points, spin-polarised): 1.8 min on 4 vCPUs (Intel Xeon).", "NumPy and SciPy, dipolar sum over the spin density: 31 s on 4 vCPUs (Intel Xeon).", "r²SCAN single point with force-theorem magnetic anisotropy, continued from the converged state, 2 runs (20 atoms, 60 k-points, spin-polarised): 5.8 min and 24 min (480-point k-mesh for the non-self-consistent bands) on 4 vCPUs (Intel Xeon).", "Together these used 2.2 vCPU-hours."]}}